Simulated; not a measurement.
{"formula": "RbLi2AgBr4", "space_group": "I-42m", "property": "spin–orbit splittings at the band edges", "method": {"name": "r²SCAN with spin–orbit coupling", "program": "dft", "known_error": "In our tests on 11 semiconductors with no atom heavier than tellurium, r²SCAN's split-off energies were typically 5% under the measured ones (in Carrier and Wei, arXiv:cond-mat/0403409), while its gaps are usually too narrow, and its spin splittings have had only one test against measurement (Sakano et al., arXiv:1205.3005)."}, "notes": ["The bands, and so the gap, were made self-consistent with spin–orbit coupling, with no atom moved.", "Coordinates of k are in the reciprocal axes of the conventional cell.", "The remaining notes are on the crystal's structure and ground state.", "r²SCAN+rVV10 puts Cu's and Ag's filled d levels too high, so such a compound's gap is typically 1 to 2 eV too narrow, and can close."], "values": {"r²SCAN_gap_without_the_coupling_eV": 3.62, "r²SCAN_gap_with_the_coupling_eV": 3.56, "valence_top_at": "zone-boundary point k = (0, 0, 1)", "conduction_bottom_at": "Γ", "valence_spin_splitting_meV": 0, "valence_spin_splitting_coefficient_α_eV_Å": "under 0.05", "conduction_spin_splitting_meV": 0, "conduction_spin_splitting_coefficient_α_eV_Å": "under 0.05"}, "structure": {"cell": {"a": 7.168, "c": 8.844}, "sites": [["Rb", "2a", 0, 0, 0], ["Li", "4d", 0, 0.5, 0.25], ["Ag", "2b", 0, 0, 0.5], ["Br", "8i", 0.2132, 0.2132, 0.3196]], "relaxed_in": "r²SCAN+rVV10", "starting_structure": "a calculated one from the Alexandria database"}, "ground_state": {"method": "r²SCAN+rVV10", "program": "dft", "energy_above_hull_meV_per_atom": 75, "magnetic_order": "none"}, "notes_on_the_results": {"notes": ["Without the coupling, the valence edge at the zone-boundary point k = (0, 0, 1) has three levels within 95 meV. With it, the second pair of levels there lies 109 meV lower than the first, and the third 187 meV lower. The closest fit to one threefold level has a split-off energy of 126 meV. That doesn't count as a value, since the fit misses one of the levels by 18 meV.", "Without the coupling, the conduction edge isn't a threefold level that lies clear of the other bands, so it gets no split-off energy.", "Spins at the valence edge: the band's two branches lie within 1 meV of each other. Near the zone-boundary point k = (0, 0, 1) they have no splitting that is linear in k, or one with a coefficient under 0.05 eV Å. The fit gives about 0.017, which is too small to be resolved here.", "Spins at the conduction edge: the band's two branches lie within 1 meV of each other. Near Γ they have no splitting that is linear in k, or one with a coefficient under 0.05 eV Å. The fit gives about 0.005, which is too small to be resolved here."]}, "run_times": {"this_property": ["r²SCAN single point, 2 runs (8 atoms): 10 s (75 k-points) and 16 s (192 k-points) on 4 vCPUs (Intel Xeon).", "r²SCAN single point with band energies, 2 runs (8 atoms, 75 k-points): 9 s (bands at 6 k-points) and 17 s (bands at 34 k-points) on 4 vCPUs (Intel Xeon).", "r²SCAN+SOC single point with band energies (8 atoms, 75 k-points, with a search for the band edges over many further k-points): 9 s on 16 vCPUs (AMD EPYC).", "Together these used 5.9 vCPU-minutes."]}}